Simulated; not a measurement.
{"material": "amorphous SiO₂/largely crystalline HfO₂ with an oxide layer of 50% Ce and 50% Sn", "family": "dipole layers between amorphous silica and largely crystalline hafnia", "design": {"dopant": "Sn", "codopant": "Ce", "share": 50}, "added_cations_1e14_per_cm2": {"Ce": 3.63, "Sn": 3.63}, "method": "Learned potentials made this structure. NEP89 quenched the two films, and PET-MAD relaxed them, and then, with every mass set to 25 u, melted the middle of the stack at 5000 K, held it at 3200 K for 4.5 ps, cooled it to 1400 K in 9 ps and then to 100 K, and relaxed it. r²SCAN at 500 eV (PAW, Γ point, dipole correction) then relaxed it for up to 12 steps, towards 0.12 eV/Å. Atoms tagged 0 stayed where the potentials put them, and those tagged 2 moved as one body. The undoped stacks' and crystalline oxides' values were calculated beforehand in the DFT code, with the same PAW files. A threshold shift is the vacuum step of a blank, which is the same stack with a layer of HfO₂, less this stack's.", "check_against_measurements": "This method missed its check: for six elements, differences between mean shifts were 0.32 V off, where 0.25 was allowed and predicting no change gives 0.44. That supports a large change's direction, and not its size. The other quantities are unchecked. No measured shift was compared for Ce. No measured shift was compared for Sn.", "limits": "There is no silicon channel, gate metal or fixed charge, and the layer was put at the interface by hand. The potentials have no explicit long-range electrostatics. PET-MAD's energies favour large dipoles more than r²SCAN's do, so it probably exaggerates differences between layers. The slab's free faces can set its gap. The melt's height is fixed by an assumed volume for each oxide, which the added thickness mostly repeats.", "note": "This is one small glass. Its step scatters from glass to glass by 0.6 to 1.2 V, depending on the layer, so only the mean of many is a prediction. A state's shares are as the DFT code divides it among the atoms, and another division would give other shares.", "zero_of_the_shifts": "The blank only adds HfO₂ to HfO₂, which should shift nothing, yet its vacuum step lies 0.26 ± 0.05 V from that of the stack with no layer, for an unknown cause. So the zero of these shifts is unsure by about that much, and those from the blank were mostly more negative than the measured ones.", "threshold_shift_of_all_cells_V": {"mean": -0.331, "standard_error": 0.055, "cells": 119, "mean_from_the_stack_with_no_layer": -0.073}, "r2SCAN": {"vacuum_step_hafnia_less_silica_eV": -1.099, "slab_gap_eV": 0.955, "highest_filled_state_shares": {"O": 0.94, "Si": 0.0, "Hf": 0.05, "Sn": 0.0, "Ce": 0.01}, "lowest_empty_state_shares": {"O": 0.03, "Si": 0.0, "Hf": 0.0, "Sn": 0.0, "Ce": 0.97}, "threshold_shift_V": 0.351, "largest_force_left_eV_per_angstrom": 0.101, "dopants": {"Ce": {"effective_coordination_number": 4.08, "oxygen_bond_angstrom": 2.176, "share_of_its_oxygens_on_Si": 0.35, "share_of_its_oxygens_on_Hf": 0.59}, "Sn": {"effective_coordination_number": 5.11, "oxygen_bond_angstrom": 2.036, "share_of_its_oxygens_on_Si": 0.41, "share_of_its_oxygens_on_Hf": 0.35}}, "Si_O_Si_bridges": 41, "oxygens_on_one_Si": 14, "O_O_bonds": 0}, "structure_from_the_learned_potentials": {"cell_angstrom": [10.5, 10.5, 29.0], "elements": "O Si Si O Si Si O O O O O O O O Si Si O Si O O Si O Si O O O O O O O O O Si Si Si Si O Si O O O O O O O O O Si Si Si O O Si O Si Si Si O O Si O Si O O O O O O O O Si O O O O Hf O Hf Hf O O Hf O O Hf O O O O O O O O O Hf O O O O Hf Hf O Hf Hf Hf O O Hf O Hf O O Hf Hf Hf O Hf O Hf Hf O Hf O O O O O O O O O O O O Hf O O Hf O O Hf Hf O O O O O Sn Sn O Sn Ce Ce O O O O Ce O O O O Sn O O Ce O O", "tags": "001111010100100111101010100001111000001110011111100001000101111000001001212112212111211222221112121212211222212222211212111111122121111222211212111111111111111111111111", "positions_angstrom": [[3.792, 8.636, 7.492], [7.759, 6.128, 5.759], [9.909, 1.07, 9.301], [6.205, 0.525, 10.046], [0.182, 8.542, 8.787], [1.699, 7.524, 11.274], [2.529, 9.743, 5.563], [4.137, 5.226, 9.705], [0.84, 8.974, 7.366], [9.55, 7.38, 8.784], [9.82, 1.981, 7.895], [0.315, 0.647, 5.875], [0.318, 7.225, 12.113], [5.934, 2.507, 5.469], [5.158, 8.145, 8.234], [7.475, 0.405, 11.084], [8.057, 3.668, 11.798], [3.17, 1.226, 8.897], [4.904, 9.945, 12.088], [5.305, 6.587, 7.851], [3.466, 8.34, 15.618], [7.894, 6.068, 7.37], [5.041, 5.434, 11.048], [7.062, 10.428, 5.423], [6.593, 3.024, 9.577], [6.581, 5.103, 5.311], [7.075, 1.338, 7.621], [5.059, 8.904, 5.186], [7.426, 7.683, 5.35], [4.891, 8.452, 9.805], [1.335, 7.911, 9.731], [4.573, 4.307, 12.17], [7.544, 4.14, 10.332], [0.003, 4.905, 5.898], [1.467, 10.311, 6.648], [2.9, 5.617, 5.692], [6.392, 8.9, 7.491], [5.436, 4.038, 5.776], [7.865, 4.801, 15.818], [5.025, 6.763, 12.012], [7.085, 1.385, 12.364], [0.161, 3.307, 5.745], [8.515, 2.015, 5.572], [6.566, 5.394, 10.543], [2.77, 8.668, 11.63], [8.607, 1.23, 10.253], [2.796, 2.615, 9.67], [7.739, 2.727, 13.102], [6.105, 1.63, 8.856], [7.073, 1.446, 6.002], [10.377, 5.223, 7.497], [4.625, 1.343, 8.2], [3.629, 8.592, 5.856], [8.785, 4.779, 9.498], [6.535, 8.962, 5.852], [9.963, 1.967, 6.275], [4.356, 5.309, 8.116], [0.811, 3.881, 11.27], [9.2, 5.596, 5.177], [1.667, 2.566, 10.904], [3.304, 0.077, 10.022], [4.005, 9.377, 10.859], [9.992, 9.951, 9.182], [1.372, 5.433, 5.224], [4.016, 4.548, 5.105], [2.956, 5.472, 7.318], [5.168, 4.098, 7.392], [2.117, 0.875, 7.722], [2.481, 2.018, 12.194], [3.246, 7.139, 5.284], [9.157, 5.873, 8.35], [9.008, 2.454, 14.037], [4.299, 7.423, 23.895], [2.139, 5.082, 14.083], [0.801, 10.237, 23.85], [6.01, 10.066, 19.526], [4.376, 0.159, 18.238], [0.801, 3.617, 22.36], [4.301, 8.869, 22.373], [9.791, 5.068, 13.948], [6.053, 5.032, 21.878], [4.378, 2.308, 18.58], [7.646, 6.188, 19.516], [3.024, 9.95, 15.634], [4.3, 3.616, 22.362], [4.335, 6.138, 19.662], [7.672, 9.069, 20.224], [6.053, 10.282, 21.888], [0.8, 4.983, 23.835], [7.798, 10.237, 23.849], [7.803, 4.984, 23.835], [2.551, 5.031, 21.879], [6.074, 3.905, 18.093], [10.177, 0.556, 16.058], [2.614, 10.096, 19.646], [7.798, 2.179, 23.891], [8.791, 8.44, 15.133], [7.798, 7.424, 23.894], [4.32, 9.165, 20.25], [6.05, 6.279, 23.465], [9.455, 5.205, 19.688], [4.299, 2.177, 23.893], [0.801, 8.871, 22.375], [2.702, 4.936, 19.705], [0.622, 7.614, 17.652], [2.551, 2.502, 22.078], [9.551, 7.756, 22.083], [7.8, 8.87, 22.374], [9.549, 10.283, 21.893], [6.039, 5.169, 19.757], [6.05, 7.756, 22.082], [2.55, 10.283, 21.891], [9.55, 6.278, 23.465], [9.549, 1.036, 23.474], [2.55, 6.279, 23.465], [6.844, 10.095, 17.601], [7.927, 2.452, 18.663], [0.8, 2.179, 23.89], [8.422, 10.014, 16.249], [6.05, 1.032, 23.472], [4.94, 2.124, 16.626], [9.48, 9.584, 19.623], [10.343, 6.287, 16.359], [9.468, 8.955, 17.709], [6.171, 1.549, 19.467], [3.934, 7.739, 14.162], [1.831, 6.044, 18.259], [9.55, 2.504, 22.079], [4.304, 10.235, 23.847], [7.806, 2.186, 16.601], [4.302, 4.983, 23.835], [10.204, 7.02, 19.317], [0.855, 9.264, 20.306], [9.289, 3.892, 18.075], [6.024, 3.751, 15.933], [9.551, 5.031, 21.878], [6.049, 2.504, 22.079], [7.799, 3.618, 22.36], [2.551, 7.757, 22.083], [4.291, 3.58, 20.238], [5.176, 0.022, 16.212], [2.55, 1.034, 23.473], [9.133, 0.923, 19.053], [0.8, 7.423, 23.894], [6.76, 10.168, 14.974], [2.433, 1.454, 18.977], [6.445, 3.162, 14.007], [8.809, 6.458, 15.003], [9.328, 3.337, 15.848], [0.63, 1.509, 10.241], [0.739, 5.297, 12.62], [2.108, 4.99, 16.34], [6.422, 8.556, 13.289], [7.144, 6.769, 13.884], [7.686, 9.448, 11.696], [7.826, 3.727, 20.261], [4.541, 4.942, 15.286], [4.559, 1.797, 12.65], [4.884, 8.518, 16.377], [0.792, 3.137, 16.093], [0.802, 4.221, 20.229], [4.485, 1.093, 14.401], [3.916, 5.838, 13.482], [2.291, 7.394, 16.187], [1.664, 9.477, 17.939], [1.552, 0.852, 16.687], [2.468, 6.12, 11.7], [3.11, 3.849, 17.926]]}, "structure_after_r2SCAN": {"cell_angstrom": [10.5, 10.5, 29.0], "elements": "O Si Si O Si Si O O O O O O O O Si Si O Si O O Si O Si O O O O O O O O O Si Si Si Si O Si O O O O O O O O O Si Si Si O O Si O Si Si Si O O Si O Si O O O O O O O O Si O O O O Hf O Hf Hf O O Hf O O Hf O O O O O O O O O Hf O O O O Hf Hf O Hf Hf Hf O O Hf O Hf O O Hf Hf Hf O Hf O Hf Hf O Hf O O O O O O O O O O O O Hf O O Hf O O Hf Hf O O O O O Sn Sn O Sn Ce Ce O O O O Ce O O O O Sn O O Ce O O", "tags": "001111010100100111101010100001111000001110011111100001000101111000001001212112212111211222221112121212211222212222211212111111122121111222211212111111111111111111111111", "positions_angstrom": [[3.792, 8.636, 7.492], [7.759, 6.128, 5.759], [9.9, 1.084, 9.294], [6.198, 0.544, 10.023], [0.163, 8.56, 8.775], [1.67, 7.605, 11.25], [2.529, 9.743, 5.563], [4.102, 5.232, 9.69], [0.84, 8.974, 7.366], [9.556, 7.376, 8.797], [9.82, 1.981, 7.895], [0.315, 0.647, 5.875], [0.28, 7.314, 12.062], [5.934, 2.507, 5.469], [5.158, 8.145, 8.234], [7.475, 0.422, 11.042], [7.962, 3.702, 11.766], [3.165, 1.257, 8.884], [4.924, 9.954, 12.044], [5.305, 6.587, 7.851], [3.199, 8.408, 15.474], [7.894, 6.068, 7.37], [5.019, 5.478, 11.008], [7.062, 10.428, 5.423], [6.538, 3.055, 9.562], [6.581, 5.103, 5.311], [7.075, 1.338, 7.621], [5.059, 8.904, 5.186], [7.426, 7.683, 5.35], [4.868, 8.479, 9.794], [1.347, 7.978, 9.704], [4.536, 4.356, 12.114], [7.497, 4.179, 10.294], [0.003, 4.905, 5.898], [1.467, 10.311, 6.648], [2.9, 5.617, 5.692], [6.392, 8.9, 7.491], [5.436, 4.038, 5.776], [7.695, 4.817, 15.663], [4.954, 6.818, 11.942], [7.061, 1.37, 12.324], [0.161, 3.307, 5.745], [8.515, 2.015, 5.572], [6.538, 5.451, 10.486], [2.738, 8.743, 11.628], [8.597, 1.27, 10.232], [2.78, 2.658, 9.63], [7.63, 2.745, 13.041], [6.098, 1.648, 8.839], [7.073, 1.446, 6.002], [10.377, 5.223, 7.497], [4.625, 1.343, 8.2], [3.629, 8.592, 5.856], [8.768, 4.782, 9.491], [6.535, 8.962, 5.852], [9.963, 1.967, 6.275], [4.356, 5.309, 8.116], [0.752, 3.967, 11.125], [9.2, 5.596, 5.177], [1.624, 2.644, 10.837], [3.313, 0.159, 10.064], [3.989, 9.403, 10.842], [9.969, 9.966, 9.174], [1.372, 5.433, 5.224], [4.016, 4.548, 5.105], [2.956, 5.472, 7.318], [5.168, 4.098, 7.392], [2.117, 0.875, 7.722], [2.408, 2.156, 12.165], [3.246, 7.139, 5.284], [9.157, 5.873, 8.35], [8.893, 2.515, 13.986], [4.023, 7.479, 23.679], [2.045, 5.073, 13.944], [0.526, 10.293, 23.634], [5.728, 10.11, 19.363], [4.092, 0.257, 18.073], [0.525, 3.673, 22.144], [4.026, 8.925, 22.157], [9.72, 5.152, 13.812], [5.777, 5.088, 21.662], [4.112, 2.381, 18.373], [7.403, 6.224, 19.239], [2.76, 10.021, 15.394], [4.024, 3.672, 22.146], [4.087, 6.186, 19.462], [7.398, 9.128, 20.02], [5.777, 10.338, 21.672], [0.524, 5.038, 23.619], [7.523, 10.292, 23.633], [7.527, 5.039, 23.619], [2.275, 5.087, 21.663], [5.828, 3.931, 17.915], [9.893, 0.651, 15.958], [2.347, 10.177, 19.435], [7.522, 2.235, 23.675], [8.512, 8.452, 14.974], [7.522, 7.479, 23.678], [4.031, 9.211, 20.035], [5.774, 6.334, 23.249], [9.206, 5.226, 19.492], [4.023, 2.233, 23.677], [0.525, 8.926, 22.159], [2.453, 5.0, 19.51], [0.37, 7.691, 17.518], [2.276, 2.558, 21.862], [9.275, 7.812, 21.867], [7.525, 8.926, 22.158], [9.274, 10.338, 21.677], [5.797, 5.239, 19.556], [5.774, 7.812, 21.866], [2.274, 10.339, 21.675], [9.274, 6.333, 23.249], [9.273, 1.091, 23.258], [2.274, 6.334, 23.249], [6.587, 10.169, 17.441], [7.595, 2.49, 18.501], [0.525, 2.235, 23.674], [8.174, 10.039, 16.126], [5.774, 1.087, 23.256], [4.691, 2.173, 16.435], [9.202, 9.709, 19.484], [10.096, 6.33, 16.26], [9.217, 9.012, 17.577], [5.879, 1.595, 19.294], [3.796, 7.771, 14.088], [1.643, 6.145, 18.057], [9.274, 2.56, 21.864], [4.029, 10.291, 23.631], [7.523, 2.205, 16.44], [4.026, 5.038, 23.619], [10.003, 7.001, 19.146], [0.597, 9.304, 20.06], [9.043, 3.878, 17.886], [5.847, 3.787, 15.785], [9.275, 5.087, 21.662], [5.773, 2.559, 21.863], [7.523, 3.674, 22.145], [2.275, 7.813, 21.867], [4.011, 3.625, 20.027], [4.936, 0.071, 16.054], [2.274, 1.089, 23.257], [8.843, 1.016, 18.905], [0.525, 7.479, 23.678], [6.525, 10.143, 14.841], [2.115, 1.518, 18.691], [6.286, 3.143, 13.881], [8.646, 6.455, 14.851], [9.126, 3.327, 15.814], [0.625, 1.529, 10.224], [0.654, 5.36, 12.496], [1.85, 5.079, 16.173], [6.414, 8.564, 13.164], [7.038, 6.695, 13.678], [7.71, 9.456, 11.618], [7.553, 3.784, 20.056], [4.404, 5.008, 15.167], [4.495, 1.847, 12.503], [4.528, 8.608, 16.374], [0.61, 3.167, 15.971], [0.547, 4.264, 20.0], [4.344, 1.107, 14.234], [3.817, 5.891, 13.392], [1.966, 7.487, 15.954], [1.426, 9.574, 17.701], [1.333, 0.922, 16.48], [2.414, 6.184, 11.639], [2.861, 3.923, 17.711]]}, "run_times": ["melt and quench of 2 cells with the learned potential PET-MAD, 64 runs (168 atoms): 2,200 to 5,643 s each on 4 vCPUs (AMD EPYC, Intel Xeon).", "r²SCAN relaxation, 127 runs (168 atoms): 482 to 7,716 s each on 16 vCPUs (AMD EPYC, Intel Xeon).", "HSE06 single point, 4 runs (168 atoms): 494 to 1,278 s each on 16 vCPUs (AMD EPYC, Intel Xeon)."]}